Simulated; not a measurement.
{"formula": "BaNb7O9", "space_group": "P4/mmm", "property": "dilute substitutional solute", "of": {"solute": "In"}, "method": {"name": "r²SCAN supercell, relaxed in a fixed cell and corrected for its strain", "program": "dft", "known_error": "In pure non-magnetic metals, plain r²SCAN missed 22 measured heats of solution by 0.13 eV on average and up to 0.5, 32 changes of volume by 0.6 Å³ and up to 3.8, with transition metals' the worst, and 18 bindings with a vacancy by 0.07 eV and up to 0.2, and all three heats at saturation were 0.3 to 0.7 eV too high; no compound was checked."}, "notes": ["One atom of In took the place of one of Ba or Nb or O in a supercell of 85 atoms that repeats every 9.4 Å, and the atoms were relaxed in the fixed cell. Each of eight unlike sites was calculated.", "An element's sites are numbered in the order in which the structure lists them."], "structure": {"cell": {"a": 4.201, "c": 12.443}, "sites": [["Ba", "1a", 0, 0, 0], ["Nb", "1d", 0.5, 0.5, 0.5], ["Nb", "2h", 0.5, 0.5, 0.1684], ["Nb", "4i", 0, 0.5, 0.3285], ["O", "1c", 0.5, 0.5, 0], ["O", "2e", 0, 0.5, 0.5], ["O", "2g", 0, 0, 0.3345], ["O", "4i", 0, 0.5, 0.1608]], "relaxed_in": "r²SCAN", "starting_structure": "a measured one from the Crystallography Open Database"}, "values": {"replaces": "Ba", "heat_of_solution_from_its_element_eV": 1.59, "chemical_potential_of_the_replaced_atom_for_that_heat_from_its_element_eV": -3.09, "heat_of_solution_at_saturation_eV": 1.72, "change_of_volume_Å3_per_solute_atom": -0.5}, "ground_state": {"method": "r²SCAN", "program": "dft", "energy_above_hull_meV_per_atom": 0, "magnetic_order": "none"}, "notes_on_the_results": {"notes": ["Its heat of solution on Ba is 1.59 eV, counted from tetragonal In (space group I4/mmm). That is for the growth of the host that favours the solute most, with a chemical potential, counted from the element at 0 K, of −3.09 eV for Ba, in equilibrium with solid NbO from the Materials Project and solid Ba₃Nb₁₆O₂₃ from the Materials Project. The heat would be 2.65 eV on Nb1, 2.69 eV on Nb2, 2.78 eV on Nb3, 6.12 eV on O2, 6.18 eV on O3, 6.57 eV on O1 and 7.26 eV on O4, in the growth that favours each. So those differences needn't be site preferences. The In prefers the site of Ba to that of Nb1 by 1.06 eV where the host is grown poorest in Ba or Nb, and the site of Ba to that of Nb1 by 0.64 eV where it is poorest in O. At saturation the heat on Ba is 1.72 eV, with chemical potentials, counted from the elements at 0 K, of −0.14 eV for In and −3.09 eV for Ba, in equilibrium with solid NbO from the Materials Project, solid Ba₃Nb₁₆O₂₃ from the Materials Project and solid Nb₂In₅ (structure by analogy). That heat depends on how stable solid Nb₂In₅ really is, for which only a predicted structure was used. The higher the heat at saturation, the less dissolves.", "With the In on Ba, relaxing moves the nearest atoms: 12 O by 0.06 Å outwards on average. The In stays on the site, and as nearest neighbours has 12 O at 2.94 to 3.07 Å. By the cell's stress and the host's bulk modulus, each atom of In would shrink the crystal by 0.5 Å³, or 4% of a mean atom's volume. This state has no moments, and no run started with one on the solute.", "On Nb1 the In would change the volume by +5.4 Å³, and has 4 O at 2.26 Å. On Nb2 it would change the volume by +5.0 Å³, and has 5 O at 2.08 to 2.24 Å. On Nb3 it would change the volume by +4.3 Å³, and has 4 O at 2.29 to 2.39 Å. On O2 it would change the volume by +13.1 Å³, ends 1.68 Å off the site, and has 5 O at 2.27 Å.", "No site between the atoms was calculated. Each cell was relaxed again after the In had been pushed 0.3 Å off its place, so that no symmetry could hold it. That lowered the cell's energy by 1.70 eV for the lone In on O2, and the results above are for that form. A lower form may still have been missed. Zero-point motion and the entropy of vibrations are left out."]}, "run_times": {"this_property": ["Choice of a supercell: 2 s on 16 vCPUs (AMD EPYC).", "r²SCAN single point, 21 runs: from 41 s (17 atoms, 720 k-points) to 6.0 min (85 atoms, 144 k-points) on 16 vCPUs (AMD EPYC), summing to 59 min.", "r²SCAN relaxation in a fixed cell, 25 runs (85 atoms, 18 k-points): from 43 s (5 steps) to 3.0 min (10 steps) on 16 vCPUs (AMD EPYC), summing to 35 min.", "Together these used 25 vCPU-hours.", "Its runs, timed or not, include those on the perfect crystal, but not any shared ones behind its elements' energies and its competing phases."]}}